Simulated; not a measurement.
{"guest": "P", "face": "RuAl(100)", "about": "P in place of Al, from the face inwards. That bears on whether it gathers at the face of a growing film of RuAl, or is buried in it. The face was cut from the crystal with a = 2.99 Å, with Al outermost.", "method": "Plane-wave PAW DFT in VASP 6.6.1, with its usual datasets at 450 eV. rev-vdW-DF2 made the structures, from the proposals of the learned potential PET-MAD. RPBE, BEEF-vdW and r²SCAN+rVV10 are single points on those, with all lengths scaled to each one's own lattice. The face is an ideal one, in a small cell with no other defect, and energies are electronic unless they say otherwise. The slab is Al40Ru32, 11.8 Å thick with its lowest 24 atoms held, in a cell of 0.72 nm² by 25.5 Å. Its k-mesh is 3×3 for structures and 4×4 shifted for energies, which are extrapolated from a Gaussian smearing of 0.2 eV, and have a dipole correction. The slab's runs have no spin, and each state was tested for a magnet from one start in rev-vdW-DF2. Against rev-vdW-DF2's, lengths are +1.0% in RPBE, +0.6% in BEEF-vdW, -0.4% in r²SCAN+rVV10. The guest is counted from PH3 less 3/2 H2, in the gas, and the atom that it replaces from solid Al, which needn't be in equilibrium with this compound.", "search": "One Al atom was replaced in each of 3 of its planes. At each site, PET-MAD relaxed 32 starts up to 1.5 Å off the site, and DFT the lowest one or two that stayed within 2.4 Å of it and left the other atoms on theirs. Any structure in which whole planes of the film had slid was set aside, even if lower, since these values are for the unfaulted film. The guest may be lower between the atoms, on top of the face, or where a neighbour has filled the site, none of which is sought here, and nor is any barrier.", "known_errors": ["Our check against measurements, mostly quoted ones, had only lone atoms in pure metals, with no halogen and only two on a lattice site. It added the interstitials' zero-point energies. For the deepest H's energy against the enthalpy of solution in the bulk, in 14 cases (H), rev-vdW-DF2 was off by a mean 0.11 eV (24% of their mean size), and by 21% in the changes between them, which met our mark. The first figure is 42% in RPBE, 52% in BEEF-vdW and 23% in r²SCAN+rVV10. For the face's state against the deepest, beside the enthalpy of segregation, in 15 cases (C, S, Si and H), rev-vdW-DF2 was off by a mean 0.29 eV (23% of their mean size), and by 56% in the changes between them, which missed our mark. The first figure is 25% in RPBE, 25% in BEEF-vdW and 30% in r²SCAN+rVV10. Those on a lattice site were off by 0.70 eV (50%) and 0.75 eV (79%), against measurements that we had marked beforehand as weak.", "In random samples, the differences between a case's states and tops moved by a mean 0.01 eV (1% of their mean size) and at most 0.10 eV, in 174 cases, with two more k-points each way in rev-vdW-DF2. Lone atoms' formation energies then moved by a mean 0.01 eV (1% of their mean size) and at most 0.14 eV, in 171 cases. The Bader charges' grid wasn't tested.", "Our DFT code, a second code with its own datasets, differed on the energies between states and tops by a mean 0.02 eV (1% of their mean size) and at most 0.14 eV, in 122 cases, and in r²SCAN+rVV10 by a mean 0.02 eV (1% of their mean size) and at most 0.15 eV, in 122 cases. It didn't repeat the formation energies.", "On lattice sites, a larger slab moved those differences in rev-vdW-DF2 by a mean 0.11 eV (13% of their mean size) and at most 0.53 eV, in 18 cases, and the formation energies by a mean 0.09 eV (5% of their mean size) and at most 0.59 eV, in 20 cases.", "Between the atoms, a larger slab moved those differences in rev-vdW-DF2 by a mean 0.08 eV (4% of their mean size) and at most 0.37 eV, in 9 cases, and the formation energies by a mean 0.05 eV (4% of their mean size) and at most 0.20 eV, in 9 cases.", "With three times the starts, on the same potential, 1 of 119 states and 1 of 15 tops were new or over 0.05 eV lower."], "sites": [{"site_under_the_outermost_atoms_Å": 0.0, "the_guest_lies": "in the site", "formation_energy_eV": {"rev-vdW-DF2": -0.34, "RPBE": 0.04, "BEEF-vdW": -0.22, "r²SCAN+rVV10": -0.17, "range": "0.38 eV, 197% of their mean size", "signs": "differ"}, "energy_over_that_at_5.8_Å_eV": {"rev-vdW-DF2": 0.09, "RPBE": -0.05, "BEEF-vdW": -0.03, "r²SCAN+rVV10": 0.12, "range": "0.17 eV, of values near zero", "signs": "differ"}, "in_rev-vdW-DF2": {"move_off_the_site_Å": 0.11, "height_over_the_clean_face's_outermost_atoms_Å": -0.11, "nearest_neighbours_Å": {"Ru": [2.35, 2.35, 2.35, 2.35], "Al": [2.75]}, "bader_charge_e": -0.27, "largest_move_of_a_film_atom_Å": 0.07, "it_and_its_neighbours_Å": "P 0.00 0.00 -0.11; Ru 2.07 0.00 -1.20; Ru 0.00 2.07 -1.20; Ru -2.07 0.00 -1.20; Ru 0.00 -2.07 -1.20; Al 0.00 0.00 -2.86"}}, {"site_under_the_outermost_atoms_Å": 2.8, "the_guest_lies": "in the site", "formation_energy_eV": {"rev-vdW-DF2": -0.07, "RPBE": 0.47, "BEEF-vdW": 0.19, "r²SCAN+rVV10": 0.12, "range": "0.54 eV, 254% of their mean size", "signs": "differ"}, "energy_over_that_at_5.8_Å_eV": {"rev-vdW-DF2": 0.37, "RPBE": 0.39, "BEEF-vdW": 0.38, "r²SCAN+rVV10": 0.41, "range": "0.04 eV, 10% of their mean size", "signs": "agree"}, "in_rev-vdW-DF2": {"move_off_the_site_Å": 0.03, "height_over_the_clean_face's_outermost_atoms_Å": -2.85, "nearest_neighbours_Å": {"Ru": [2.48, 2.48, 2.48, 2.48, 2.55, 2.55, 2.55, 2.55], "Al": [2.91, 3.01]}, "bader_charge_e": -0.2, "largest_move_of_a_film_atom_Å": 0.1, "it_and_its_neighbours_Å": "P 0.00 0.00 -2.85; Ru -2.04 0.00 -4.25; Ru 0.00 2.04 -4.25; Ru 0.00 -2.04 -4.25; Ru 2.04 0.00 -4.25; Ru 2.05 0.00 -1.34; Ru 0.00 -2.05 -1.34; Ru 0.00 2.05 -1.34; Ru -2.05 0.00 -1.34; Al 0.00 0.00 0.06; Al 0.00 0.00 -5.86"}}, {"site_under_the_outermost_atoms_Å": 5.8, "the_guest_lies": "in the site", "formation_energy_eV": {"rev-vdW-DF2": -0.43, "RPBE": 0.09, "BEEF-vdW": -0.19, "r²SCAN+rVV10": -0.29, "range": "0.52 eV, 208% of their mean size", "signs": "differ"}, "in_rev-vdW-DF2": {"move_off_the_site_Å": 0.01, "height_over_the_clean_face's_outermost_atoms_Å": -5.8, "nearest_neighbours_Å": {"Ru": [2.49, 2.49, 2.49, 2.49, 2.49, 2.49, 2.5, 2.5], "Al": [2.98, 3.03]}, "bader_charge_e": -0.17, "largest_move_of_a_film_atom_Å": 0.1, "it_and_its_neighbours_Å": "P 0.00 0.00 -5.80; Ru 2.04 0.00 -4.37; Ru 0.00 -2.04 -4.37; Ru 0.00 2.04 -4.37; Ru -2.04 0.00 -4.37; Ru 0.00 2.05 -7.23; Ru -2.05 0.00 -7.23; Ru 2.05 0.00 -7.23; Ru 0.00 -2.05 -7.23; Al 0.00 0.00 -8.78; Al 0.00 0.00 -2.77"}}], "run_times": ["rev-vdW-DF2 single points on a crystal at several volumes in VASP, 2 runs (1 to 2 atoms): 364 to 379 s each on 16 vCPUs (AMD EPYC).", "RPBE single points on a crystal at several volumes in VASP, 2 runs (1 to 2 atoms): 19 to 29 s each on 16 vCPUs (AMD EPYC).", "BEEF-vdW single points on a crystal at several volumes in VASP, 2 runs (1 to 2 atoms): 347 to 378 s each on 16 vCPUs (AMD EPYC).", "r²SCAN+rVV10 single points on a crystal at several volumes in VASP, 2 runs (1 to 2 atoms): 96 to 100 s each on 16 vCPUs (AMD EPYC).", "a search with the learned potential PET-MAD, 4 runs (72 atoms): 42 to 50 s each on 16 vCPUs (AMD EPYC).", "rev-vdW-DF2 relaxation of a slab in VASP, with the learned potential PET-MAD choosing the steps, 5 runs (72 atoms): 925 to 1,820 s each on 16 vCPUs (AMD EPYC, Intel Xeon).", "rev-vdW-DF2 single point on a slab in VASP, with Bader's charges by critic2, 4 runs (72 atoms): 720 to 1,116 s each on 16 vCPUs (AMD EPYC, Intel Xeon).", "RPBE, BEEF-vdW and r²SCAN+rVV10 single points on a slab in VASP, 4 runs (72 atoms): 2,498 to 3,612 s each on 16 vCPUs (AMD EPYC, Intel Xeon).", "rev-vdW-DF2 test for spin in VASP, 4 runs (72 atoms): 1,855 to 2,406 s each on 16 vCPUs (AMD EPYC, Intel Xeon).", "rev-vdW-DF2 relaxation of a molecule, and its single points in four functionals, in VASP, 2 runs (2 to 4 atoms): 132 to 197 s each on 16 vCPUs (AMD EPYC)."]}